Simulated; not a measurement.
{"material": "amorphous SiO₂/largely crystalline HfO₂ with an oxide layer of 75% Zr and 25% Ca", "family": "dipole layers between amorphous silica and largely crystalline hafnia", "design": {"dopant": "Zr", "codopant": "Ca", "share": 25}, "added_cations_1e14_per_cm2": {"Ca": 1.81, "Zr": 5.44}, "method": "Learned potentials made this structure. NEP89 quenched the two films, and PET-MAD relaxed them, and then, with every mass set to 25 u, melted the middle of the stack at 5000 K, held it at 3200 K for 4.5 ps, cooled it to 1400 K in 9 ps and then to 100 K, and relaxed it. r²SCAN at 500 eV (PAW, Γ point, dipole correction) then relaxed it for up to 12 steps, towards 0.12 eV/Å. Atoms tagged 0 stayed where the potentials put them, and those tagged 2 moved as one body. The undoped stacks' and crystalline oxides' values were calculated beforehand in the DFT code, with the same PAW files. A threshold shift is the vacuum step of a blank, which is the same stack with a layer of HfO₂, less this stack's.", "check_against_measurements": "This method missed its check: for six elements, differences between mean shifts were 0.32 V off, where 0.25 was allowed and predicting no change gives 0.44. That supports a large change's direction, and not its size. The other quantities are unchecked. No measured shift was compared for Ca. No measured shift was compared for Zr.", "limits": "There is no silicon channel, gate metal or fixed charge, and the layer was put at the interface by hand. The potentials have no explicit long-range electrostatics. PET-MAD's energies favour large dipoles more than r²SCAN's do, so it probably exaggerates differences between layers. The slab's free faces can set its gap. The melt's height is fixed by an assumed volume for each oxide, which the added thickness mostly repeats.", "note": "This is one small glass. Its step scatters from glass to glass by 0.6 to 1.2 V, depending on the layer, so only the mean of many is a prediction. A state's shares are as the DFT code divides it among the atoms, and another division would give other shares.", "zero_of_the_shifts": "The blank only adds HfO₂ to HfO₂, which should shift nothing, yet its vacuum step lies 0.26 ± 0.05 V from that of the stack with no layer, for an unknown cause. So the zero of these shifts is unsure by about that much, and those from the blank were mostly more negative than the measured ones.", "threshold_shift_of_all_cells_V": {"mean": -0.308, "standard_error": 0.065, "cells": 126, "mean_from_the_stack_with_no_layer": -0.053}, "r2SCAN": {"vacuum_step_hafnia_less_silica_eV": -1.527, "slab_gap_eV": 4.042, "highest_filled_state_shares": {"Si": 0.04, "O": 0.94, "Hf": 0.0, "Zr": 0.0, "Ca": 0.02}, "lowest_empty_state_shares": {"Si": 0.02, "O": 0.34, "Hf": 0.05, "Zr": 0.6, "Ca": 0.0}, "threshold_shift_V": -0.314, "largest_force_left_eV_per_angstrom": 0.09, "dopants": {"Ca": {"effective_coordination_number": 4.88, "oxygen_bond_angstrom": 2.319, "share_of_its_oxygens_on_Si": 0.45, "share_of_its_oxygens_on_Hf": 0.82}, "Zr": {"effective_coordination_number": 5.91, "oxygen_bond_angstrom": 2.117, "share_of_its_oxygens_on_Si": 0.31, "share_of_its_oxygens_on_Hf": 0.62}}, "Si_O_Si_bridges": 42, "oxygens_on_one_Si": 12, "O_O_bonds": 0}, "structure_from_the_learned_potentials": {"cell_angstrom": [10.5, 10.5, 29.0], "elements": "Si O O O O Si Si O O O Si O Si O O Si Si O Si Si O O O O O O O Si O O Si O O O O O O O Si O Si Si O O Si O Si O O O O Si O O O O Si O O O Si O O Si O O Si O O Si Si Si O O O O Hf O O Hf Hf O O O O O Hf O O O O O Hf O O O Hf O O O O O O Hf O O Hf Hf Hf O O O O O Hf O O Hf Hf Hf O O Hf O O Hf O O O O Hf Hf O O Hf O Hf O Hf Hf O Hf Hf O O O O Zr Zr O O O Ca Zr O Zr Zr O Zr O O O O Ca O O", "tags": "1111101001001000110101010100110100111100100110101001001000011110010110111121112112111211121211222122111121221212211111122222212121221122221222221111111111111111111111", "positions_angstrom": [[9.224, 1.012, 13.336], [8.662, 7.94, 13.091], [10.499, 0.413, 12.389], [0.692, 8.187, 12.243], [6.435, 5.062, 15.593], [1.683, 9.349, 5.907], [9.55, 6.043, 9.494], [3.358, 4.165, 8.503], [4.925, 0.256, 5.664], [9.315, 6.626, 10.983], [9.61, 0.079, 6.091], [5.833, 0.377, 8.131], [3.249, 1.566, 14.033], [0.012, 7.313, 8.783], [5.95, 8.423, 5.335], [5.747, 9.278, 8.401], [8.893, 2.93, 9.73], [3.16, 1.504, 12.424], [7.364, 8.308, 6.179], [6.975, 2.672, 12.087], [2.105, 6.207, 7.75], [6.859, 3.769, 13.293], [8.967, 1.576, 5.913], [9.906, 2.158, 14.144], [4.511, 8.769, 7.456], [5.351, 8.767, 9.874], [7.072, 8.589, 7.762], [4.584, 9.181, 5.862], [9.723, 1.669, 10.346], [5.542, 6.856, 11.705], [1.116, 0.447, 8.212], [5.518, 2.271, 11.568], [8.209, 4.13, 6.603], [3.106, 8.949, 5.184], [8.849, 4.543, 14.733], [1.595, 5.193, 10.261], [7.762, 3.325, 10.832], [2.294, 0.328, 14.532], [8.014, 2.541, 6.835], [8.266, 6.064, 8.504], [9.579, 8.038, 11.788], [0.682, 6.831, 7.378], [0.907, 7.991, 6.3], [7.177, 2.604, 15.8], [4.557, 7.565, 10.707], [1.533, 2.036, 8.197], [10.287, 0.2, 10.753], [8.243, 2.182, 8.407], [3.401, 3.914, 11.601], [2.145, 10.183, 7.219], [6.48, 2.259, 6.427], [2.258, 7.68, 12.563], [10.131, 0.107, 7.649], [10.202, 5.732, 6.722], [7.837, 1.379, 12.598], [7.892, 6.78, 6.01], [8.597, 5.654, 6.954], [3.987, 2.076, 7.237], [8.492, 9.428, 5.771], [9.724, 4.35, 9.529], [3.929, 2.406, 11.334], [3.308, 8.33, 11.54], [8.834, 8.39, 17.397], [5.31, 1.259, 6.868], [0.48, 10.253, 5.213], [3.55, 1.931, 9.845], [3.064, 2.584, 8.435], [1.065, 10.46, 9.779], [3.798, 6.512, 9.685], [2.675, 5.5, 9.07], [2.026, 4.759, 11.8], [7.352, 3.932, 14.883], [0.506, 10.326, 16.268], [0.291, 0.204, 20.167], [2.03, 9.32, 22.003], [0.36, 5.455, 20.135], [8.347, 8.658, 15.391], [5.336, 5.569, 18.053], [9.029, 9.32, 22.001], [5.312, 6.762, 16.28], [3.781, 9.421, 18.015], [3.781, 8.994, 23.815], [0.155, 2.72, 19.398], [2.326, 2.837, 18.019], [0.236, 2.853, 16.544], [2.026, 1.348, 21.801], [1.976, 6.884, 19.657], [1.917, 0.158, 18.284], [3.833, 5.476, 20.169], [5.53, 4.069, 22.001], [7.238, 0.155, 20.185], [9.03, 4.072, 22.004], [5.598, 6.843, 19.679], [3.645, 5.854, 15.694], [3.779, 1.302, 23.755], [0.278, 6.554, 23.766], [3.781, 10.433, 22.285], [4.794, 1.517, 14.515], [7.28, 6.552, 23.76], [2.031, 4.072, 22.0], [7.052, 10.106, 16.246], [7.466, 7.94, 19.754], [5.753, 8.088, 17.954], [7.318, 9.471, 18.386], [0.282, 3.742, 23.814], [7.218, 5.467, 20.127], [5.529, 7.848, 23.391], [0.279, 10.435, 22.286], [5.548, 1.58, 19.697], [7.278, 3.743, 23.816], [8.994, 0.276, 18.269], [0.279, 8.996, 23.814], [9.027, 1.349, 21.804], [5.597, 0.152, 18.235], [3.84, 4.142, 18.556], [3.848, 2.8, 20.05], [5.256, 2.74, 17.843], [9.033, 1.572, 19.773], [9.013, 6.535, 19.68], [9.029, 7.849, 23.392], [9.031, 6.6, 21.807], [3.781, 6.552, 23.763], [5.529, 2.597, 23.391], [5.527, 1.348, 21.805], [0.279, 1.302, 23.757], [2.087, 1.562, 19.742], [7.278, 8.994, 23.815], [3.742, 0.628, 16.724], [5.527, 6.596, 21.807], [3.76, 0.261, 20.095], [9.03, 2.597, 23.39], [2.029, 7.85, 23.395], [1.771, 8.094, 17.802], [0.085, 7.942, 19.643], [0.28, 5.187, 22.292], [5.531, 9.319, 21.999], [3.78, 5.186, 22.29], [7.28, 1.301, 23.762], [5.705, 1.209, 16.282], [7.28, 5.184, 22.289], [2.028, 6.6, 21.81], [2.03, 2.597, 23.387], [7.281, 10.435, 22.288], [3.779, 3.743, 23.815], [3.742, 7.987, 19.595], [9.365, 9.341, 10.792], [6.73, 7.583, 15.066], [0.473, 4.288, 17.957], [0.148, 9.49, 18.281], [2.443, 6.1, 12.591], [3.845, 8.268, 16.382], [9.098, 10.214, 14.294], [7.034, 6.34, 13.077], [2.079, 7.002, 15.994], [2.205, 5.485, 18.187], [0.689, 9.559, 14.344], [1.805, 1.394, 16.436], [0.865, 4.115, 12.679], [0.287, 3.877, 14.639], [0.85, 5.343, 15.984], [9.188, 5.24, 18.113], [2.299, 8.13, 14.131], [7.362, 2.616, 19.487], [7.17, 4.144, 17.84], [10.431, 8.014, 15.273], [2.386, 2.736, 14.832]]}, "structure_after_r2SCAN": {"cell_angstrom": [10.5, 10.5, 29.0], "elements": "Si O O O O Si Si O O O Si O Si O O Si Si O Si Si O O O O O O O Si O O Si O O O O O O O Si O Si Si O O Si O Si O O O O Si O O O O Si O O O Si O O Si O O Si O O Si Si Si O O O O Hf O O Hf Hf O O O O O Hf O O O O O Hf O O O Hf O O O O O O Hf O O Hf Hf Hf O O O O O Hf O O Hf Hf Hf O O Hf O O Hf O O O O Hf Hf O O Hf O Hf O Hf Hf O Hf Hf O O O O Zr Zr O O O Ca Zr O Zr Zr O Zr O O O O Ca O O", "tags": "1111101001001000110101010100110100111100100110101001001000011110010110111121112112111211121211222122111121221212211111122222212121221122221222221111111111111111111111", "positions_angstrom": [[9.297, 1.067, 13.301], [8.717, 7.989, 13.068], [10.568, 0.457, 12.352], [0.728, 8.204, 12.179], [6.53, 5.132, 15.509], [1.683, 9.349, 5.907], [9.555, 6.049, 9.484], [3.358, 4.165, 8.503], [4.925, 0.256, 5.664], [9.317, 6.646, 10.972], [9.61, 0.079, 6.091], [5.833, 0.377, 8.131], [3.372, 1.622, 13.987], [0.012, 7.313, 8.783], [5.95, 8.423, 5.335], [5.747, 9.278, 8.401], [8.933, 2.949, 9.697], [3.251, 1.535, 12.385], [7.364, 8.308, 6.179], [7.036, 2.712, 12.045], [2.105, 6.207, 7.75], [6.92, 3.812, 13.243], [8.967, 1.576, 5.913], [9.99, 2.198, 14.116], [4.511, 8.769, 7.456], [5.377, 8.762, 9.87], [7.072, 8.589, 7.762], [4.584, 9.181, 5.862], [9.767, 1.688, 10.308], [5.559, 6.839, 11.671], [1.116, 0.447, 8.212], [5.587, 2.317, 11.498], [8.209, 4.13, 6.603], [3.106, 8.949, 5.184], [8.938, 4.623, 14.637], [1.605, 5.219, 10.264], [7.829, 3.376, 10.806], [2.419, 0.387, 14.498], [8.014, 2.541, 6.835], [8.266, 6.064, 8.504], [9.618, 8.068, 11.755], [0.682, 6.831, 7.378], [0.907, 7.991, 6.3], [7.312, 2.678, 15.735], [4.579, 7.552, 10.671], [1.533, 2.036, 8.197], [10.319, 0.223, 10.73], [8.243, 2.182, 8.407], [3.465, 3.954, 11.562], [2.145, 10.183, 7.219], [6.48, 2.259, 6.427], [2.285, 7.698, 12.507], [10.131, 0.107, 7.649], [10.202, 5.732, 6.722], [7.904, 1.423, 12.565], [7.892, 6.78, 6.01], [8.597, 5.654, 6.954], [3.987, 2.076, 7.237], [8.492, 9.428, 5.771], [9.767, 4.363, 9.482], [3.996, 2.446, 11.294], [3.326, 8.322, 11.47], [8.953, 8.456, 17.318], [5.31, 1.259, 6.868], [0.48, 10.253, 5.213], [3.574, 1.938, 9.831], [3.064, 2.584, 8.435], [1.094, 10.448, 9.769], [3.824, 6.497, 9.657], [2.675, 5.5, 9.07], [2.077, 4.77, 11.782], [7.446, 4.001, 14.812], [0.613, 10.414, 16.195], [0.426, 0.286, 20.067], [2.177, 9.416, 21.897], [0.504, 5.537, 20.023], [8.443, 8.705, 15.311], [5.471, 5.66, 17.962], [9.176, 9.416, 21.895], [5.411, 6.843, 16.198], [3.913, 9.513, 17.924], [3.928, 9.09, 23.71], [0.301, 2.799, 19.313], [2.464, 2.933, 17.933], [0.362, 2.926, 16.478], [2.173, 1.443, 21.695], [2.104, 6.977, 19.558], [2.038, 0.248, 18.195], [3.98, 5.563, 20.07], [5.676, 4.164, 21.896], [7.381, 0.244, 20.083], [9.177, 4.168, 21.899], [5.729, 6.934, 19.583], [3.757, 5.932, 15.596], [3.926, 1.397, 23.65], [0.425, 6.649, 23.66], [3.928, 10.529, 22.179], [4.926, 1.59, 14.44], [7.427, 6.648, 23.655], [2.178, 4.168, 21.894], [7.164, 10.174, 16.158], [7.595, 8.024, 19.653], [5.864, 8.187, 17.867], [7.447, 9.558, 18.292], [0.429, 3.838, 23.709], [7.36, 5.552, 20.019], [5.676, 7.943, 23.286], [0.426, 10.531, 22.18], [5.694, 1.678, 19.6], [7.425, 3.838, 23.711], [9.126, 0.356, 18.171], [0.426, 9.091, 23.709], [9.174, 1.444, 21.699], [5.739, 0.25, 18.145], [3.979, 4.229, 18.466], [3.989, 2.892, 19.964], [5.392, 2.832, 17.754], [9.178, 1.653, 19.669], [9.146, 6.629, 19.577], [9.176, 7.944, 23.286], [9.178, 6.695, 21.701], [3.928, 6.648, 23.658], [5.676, 2.692, 23.285], [5.674, 1.443, 21.699], [0.426, 1.398, 23.652], [2.227, 1.655, 19.646], [7.425, 9.089, 23.71], [3.876, 0.717, 16.652], [5.674, 6.691, 21.702], [3.902, 0.35, 19.982], [9.177, 2.692, 23.285], [2.176, 7.945, 23.289], [1.884, 8.174, 17.722], [0.211, 8.027, 19.56], [0.427, 5.283, 22.186], [5.678, 9.414, 21.893], [3.927, 5.281, 22.184], [7.427, 1.397, 23.656], [5.836, 1.29, 16.206], [7.427, 5.28, 22.184], [2.175, 6.695, 21.704], [2.177, 2.693, 23.281], [7.428, 10.531, 22.182], [3.926, 3.839, 23.709], [3.867, 8.073, 19.501], [9.379, 9.379, 10.781], [6.814, 7.65, 14.99], [0.616, 4.382, 17.882], [0.27, 9.568, 18.192], [2.441, 6.114, 12.596], [3.943, 8.349, 16.297], [9.184, 10.27, 14.251], [7.097, 6.385, 13.025], [2.189, 7.068, 15.916], [2.351, 5.584, 18.085], [0.79, 9.646, 14.289], [1.92, 1.473, 16.366], [0.927, 4.078, 12.629], [0.361, 3.933, 14.588], [0.956, 5.413, 15.909], [9.328, 5.328, 18.018], [2.378, 8.208, 14.05], [7.51, 2.698, 19.383], [7.312, 4.246, 17.765], [10.547, 8.092, 15.204], [2.516, 2.799, 14.774]]}, "run_times": ["melt and quench of 2 cells with the learned potential PET-MAD, 64 runs (166 atoms): 1,982 to 6,646 s each on 4 vCPUs (AMD EPYC, Intel Xeon).", "r²SCAN relaxation, 126 runs (166 atoms): 110 to 870 s each on 16 vCPUs (AMD EPYC, Intel Xeon).", "HSE06 single point, 4 runs (166 atoms): 451 to 991 s each on 16 vCPUs (AMD EPYC, Intel Xeon)."]}